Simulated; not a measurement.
{"formula": "Pd2ZrIn", "space_group": "Fm-3m", "property": "vacancy", "of": {"defect": "Zr vacancy", "charge": 0}, "method": {"name": "r²SCAN supercell, relaxed in a fixed cell", "program": "dft", "known_error": "In 25 pure metals the vacancy's energy was 0.3 eV from the measured one on average and up to 1.1 eV off; no alloy or metallic compound was checked, and of magnetic compounds only two oxides, whose O vacancies were 0.3 and 0.9 eV too high."}, "notes": ["It is in a supercell of 48 atoms that repeats every 9.3 Å.", "In the compound the chemical potential of Zr is at most its element's, and wherever it is lower, the vacancy costs less by as much."], "structure": {"cell": {"a": 6.581}, "sites": [["Pd", "8c", 0.25, 0.25, 0.25], ["Zr", "4a", 0, 0, 0], ["In", "4b", 0.5, 0.5, 0.5]], "relaxed_in": "r²SCAN", "starting_structure": "a calculated one from the Materials Cloud three-dimensional crystals database, as copied in the data set Massive Atomic Diversity"}, "values": {"formation_energy_with_its_atom_put_in_its_element_eV": 2.6, "the_same_with_no_atom_moved_eV": 2.76, "element_as": "ω-Zr (space group P6/mmm, lower in r²SCAN than its usual form)", "change_of_net_moment_muB": 0.0}, "ground_state": {"method": "r²SCAN", "program": "dft", "energy_above_hull_meV_per_atom": 0, "magnetic_order": "none"}, "notes_on_the_results": {"notes": ["Relaxing moves the nearest atoms: 8 Pd by 0.12 Å outwards on average; 6 In by 0.05 to 0.18 Å inwards.", "A learned potential (PET-OMat) gave DFT its first guess, and found no other low minimum by pushing the atoms around this vacancy."]}, "run_times": {"this_property": ["The learned potential PET-OMat, relaxations of a supercell with a vacancy (47 atoms, 1 defect position): 42 s on 16 vCPUs (AMD EPYC).", "r²SCAN relaxation in a fixed cell, 2 runs (18 k-points): 29 s (48 atoms, 4 steps) and 41 s (47 atoms, 6 steps) on 16 vCPUs (AMD EPYC).", "r²SCAN single point, 4 runs (47 atoms): from 17 s (18 k-points) to 84 s (192 k-points) on 16 vCPUs (AMD EPYC), summing to 2.6 min.", "r²SCAN single point, 2 runs (4 atoms): 4 s (6×6×6 k-mesh) and 58 s (2,304 k-points) on 4 vCPUs (AMD EPYC).", "Together these used 76 vCPU-minutes.", "Its runs, timed or not, include those on the perfect crystal, but not any shared ones behind its element's energy."]}}